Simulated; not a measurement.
{"formula": "Y2MgCu3", "space_group": "P-3m1", "property": "orbital make-up of the electronic states", "method": {"name": "r²SCAN, with Löwdin's projections of the states", "program": "our DFT code", "known_error": "In our tests on 61 crystals, our DFT code and VASP agreed within 0.05 eV on a centre and 1 point on a share nine times in ten, but another choice of orbitals often changes a share by 10 to 60% of itself, and typically moves a centre by 0.1 eV, or by 0.3 for an early metal's d and 0.7 for a metal's p."}, "notes": ["Our DFT code projects the states on free atoms' orbitals, made orthogonal by Löwdin's method, and our own script averages over energy, so counts and shares are approximate.", "A shell's centre is the mean energy of the middle 80% of its filled states, over all its element's atoms, and its marks are the means around their 10% and 90% points. Its count includes its share of the bonds, so a formally empty shell has one too.", "Energies are from the Fermi level, and states are counted down to −12 eV, or −17 for Y 4d. A shell may have gaps between its marks, so its centre is a mean and needn't be a level. Weight in a distant band can pull a mark far out, and the centre too.", "Densities of states are of both spins, and are converged to about 5%, except beside narrow peaks and in dips. Those at the Fermi level are averaged over about 0.1 eV, so beside a steep edge they take in its tail.", "The rest of the states lies in shells that aren't named, such as most elements' outer s, or in no orbital, as between the atoms. Most metals' empty p shells aren't projected on, so their neighbours' counts and shares take in part of that weight.", "The d shell of Y is wide enough to take in part of the neighbours' states, so its weight in the filled states and at the Fermi level can be too high."], "values": {"filled_shells": {"Y 4d": {"electrons_per_atom": 2.5, "centre_eV": -2.0, "lower_mark_eV": -4.1, "upper_mark_eV": -0.2}, "Cu 3d": {"electrons_per_atom": 9.7, "centre_eV": -3.1, "lower_mark_eV": -3.6, "upper_mark_eV": -2.6}}, "states_at_the_fermi_level_per_eV_per_atom": 0.63, "mean_states_per_eV_per_atom_in_ranges_from_the_fermi_level": {"−1.5 to 0 eV": 0.48, "−0.3 to 0 eV": 0.65, "0 to 0.3 eV": 0.58, "0 to 1.5 eV": 0.51}, "shares_at_the_fermi_level_percent": {"Y 4d": 57, "Cu 3d": 8, "the rest": 34}, "states_at_the_fermi_level_per_eV_per_atom_of_its_element": {"Y 4d": 1.08, "Cu 3d": 0.1}}, "structure": {"cell": {"a": 4.765, "c": 11.639}, "sites": [["Y", "1a", 0, 0, 0], ["Y", "1b", 0, 0, 0.5], ["Y", "2d", "1/3", "2/3", 0.1805], ["Mg", "2d", "1/3", "2/3", 0.6634], ["Cu", "2c", 0, 0, 0.2523], ["Cu", "2d", "1/3", "2/3", 0.4265], ["Cu", "2d", "1/3", "2/3", 0.9132]], "relaxed_in": "r²SCAN", "starting_structure": "a calculated one from the Alexandria database"}, "ground_state": {"method": "r²SCAN", "program": "our DFT code", "energy_above_hull_meV_per_atom": 54, "magnetic_order": "none"}, "notes_on_the_results": {"notes": ["Within 1.5 eV of the Fermi level the density of states, per eV and atom and averaged over about 0.1 eV, is highest (0.78) at +0.80 eV. It stays above half of that from −1.13 to +0.97 eV. Within 1.5 eV of the Fermi level it is lowest (0.25) at +1.15 eV."]}, "run_times": {"this_property": ["Our DFT code, r²SCAN single point with density of states (12 atoms, 243 k-points, 1,536-point k-mesh for the density of states): 42 s on 16 vCPUs (Intel Xeon)."]}}